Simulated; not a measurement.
{"formula": "Ta1.476V0.524C", "space_group": "P-3m1", "property": "random alloy", "of": {"alloy": "(Ta1-xVx)2C", "x": 0.262}, "method": {"name": "r²SCAN on a special quasirandom cell of 63 atoms, at 0 K and without the entropy of mixing", "program": "The DFT code, and icet 4.0 for the arrangement", "known_error": "We have no test on such alloys, and in our tests on eight alloys of two metals, the mixing energy missed the measured or fitted one by 17 meV per atom on average, and by 48 in Cu–Au."}, "notes": ["Neither end member was found to have moments, and the cell was calculated without spin.", "The distances are means over each shared site's 3 nearest atoms.", "The formation energy is relative to bcc Ta, bcc V and graphite."], "values": {"mixing_energy_meV_per_atom": 40.5, "interaction_parameter_eV_per_shared_site": 0.314, "formation_energy_eV_per_atom": -0.622, "density_g_per_cm3": 12.92, "volume_Å3_per_atom": 13.1, "volume_above_vegards_law_percent": 1.1, "mean_nearest_neighbour_distances_Å": {"Ta–C": 2.17, "V–C": 2.08}}, "structure": {"cell": {"a": 3.057, "c": 4.857}, "sites": [[{"Ta": 0.738, "V": 0.262}, "2d", "1/3", "2/3", 0.2519], ["C", "1a", 0, 0, 0]], "relaxed_in": "r²SCAN", "starting_structure": "one between the relaxed Ta2C and V2C, both begun in the structure of Ta2C, which is a measured one from the Crystallography Open Database"}, "ground_state": {"method": "r²SCAN", "program": "dft", "energy_above_hull_meV_per_atom": 44}, "notes_on_the_results": {"notes": ["Among measured and predicted phases the hull is of Ta2C (P-3m1) and V2C (Pnma), and lies 4 meV per atom below the end members in this structure, from which the mixing energy is taken.", "The mixing energy takes the end members on the cell's own k-points, and would be 40.6 meV per atom with them on their usual meshes. In our tests on small cells of metals, the k-points left errors of up to 4 meV per atom in the mixing energy.", "The structure is the supercell's average, in Ta2C's symmetry, and the atoms lie up to 0.13 Å from its sites. A learned potential took the relaxation's first steps, and DFT finished it.", "The V₂C on the hull lies 9 meV per atom below a measured form, which is in space group Pbcn (COD 1533881)."]}, "run_times": {"this_property": ["r²SCAN single point, 16 runs: from 2 s (3 atoms, 847 k-points, light settings) to 35 s (3 atoms, 2,520 k-points) on 4 vCPUs, summing to 2.7 min.", "r²SCAN single point (63 atoms, 120 k-points): 3.2 min on 16 vCPUs (AMD EPYC).", "r²SCAN relaxation, 2 runs (3 atoms, 6 steps): 10 s (1,125 k-points) and 10 s (1,352 k-points) on 4 vCPUs.", "r²SCAN relaxation, 3 runs: from 8 s (3 atoms, 6,174 k-points, 5 steps) to 2.8 min (63 atoms, 48 k-points, 4 steps) on 16 vCPUs (AMD EPYC), summing to 3.2 min.", "r²SCAN single point with band energies, 2 runs (3 atoms): 6 s (1,352 k-points, bands at 540 k-points) and 12 s (1,728 k-points, bands at 724 k-points) on 4 vCPUs.", "r²SCAN single point with density of states (3 atoms, 3,600 k-points): 22 s on 4 vCPUs (Intel Xeon).", "r²SCAN+SOC single point with density of states (3 atoms, 3,600 k-points): 8 s on 16 vCPUs (AMD EPYC).", "The learned potential PET-OMat, first guess at the structure, which DFT may not use (3 atoms): 10 s on 4 vCPUs (AMD EPYC).", "The learned potential PET-MAD, relaxations of the shaken end members, with the choice of their supercell, 2 runs: 25 s (63 atoms) and 33 s (117 atoms) on 4 vCPUs (Intel Xeon).", "HSE06 single point with band energies, 2 runs (3 atoms, 450 k-points, bands at 8 k-points): 46 to 59 s each on 16 vCPUs (AMD EPYC).", "icet and the learned potential PET-MAD, search for a special quasirandom structure, and its relaxation to start DFT from (63 atoms): 28 s on 4 vCPUs (Intel Xeon).", "Together these used 2.6 vCPU-hours.", "Of these, the runs added for a random alloy's supercell (methods run: r²SCAN, a learned potential, HSE06) used 2.5 vCPU-hours.", "A calculation may also rest on runs that weren't added for it.", "Its runs, timed or not, include those on its pure end members."]}}